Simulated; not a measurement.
{"formula": "LuTaO4", "space_group": "I4_1/a", "property": "point defect", "of": {"defect": "interstitial Ta"}, "method": {"name": "r²SCAN supercell at one k-point, searched from several starting structures in PBEsol, relaxed in VASP, given its energies by single points in our DFT code, corrected for its size, and set against HSE06's band edges", "program": "VASP 6.6.1 for the supercells' structures, with our DFT code for their energies, our DFT code for the band edges and the permittivity, and pydefect 0.10.1 for the correction", "known_error": "This sort of defect wasn't checked systematically, but donors' levels deeper than 0.1 eV were 0.4 eV from measured ones on average, and anion vacancies' 0.6 eV; formation energies were 0.5 eV off for Schottky and Frenkel pairs, nearly all in halides, and a like calculation of neutral oxygen vacancies was 0.8 eV off. All those tests but the oxygen vacancies' had VASP's energies for the supercells, and not our DFT code's. The cells weren't relaxed again in our DFT code, which would usually change the energies only slightly. A capture's relaxation and emission peak are more sensitive to that."}, "notes": ["Charges from +5 to −1 were calculated, in a supercell of 60 atoms whose images lie 9.7 Å apart. There, at one mean-value k-point, away from Γ, VASP relaxed 18 defect structures with PBEsol, and then, with r²SCAN, the best at each charge that the defect held. A relaxation stops, often at its first step in the second functional, once it is predicted to gain under 4 meV more in the first or 8 meV in the second, and that gain is counted. One that runs out of steps may have up to 50 meV left. The size correction (after Kumagai and Oba) uses a static permittivity of 16 to 25 by axis.", "The remaining notes are on the crystal's structure and ground state.", "In a wide-gap oxide of Ti, V, Nb, Ta, Mo or W, the gap in r²SCAN is typically 0 to 15% below the measured edge of absorption, by our tests."], "caution": "Some of these results are doubtful; see the notes after them.", "structure": {"origin_choice": 2, "cell": {"a": 5.134, "c": 10.794}, "sites": [["Lu", "4a", 0, 0.25, 0.125], ["Ta", "4b", 0, 0.25, 0.625], ["O", "16f", 0.1848, 0.0007, 0.2834]], "relaxed_in": "r²SCAN", "starting_structure": "a guess, made by putting other elements into another crystal's structure, and relaxing or resizing it with learned potentials"}, "values": {"host_band_gap_eV": 6.01, "stable_charges": [5, 3, 1, 0, -1], "further_charges_may_be_stable": true, "transition_levels": [{"charges": "+5/+3", "above_valence_band_eV": 3.63, "below_conduction_band_eV": 2.38}, {"charges": "+3/+1", "above_valence_band_eV": 3.96, "below_conduction_band_eV": 2.05}, {"charges": "+1/0", "above_valence_band_eV": 4.78, "below_conduction_band_eV": 1.23}, {"charges": "0/-1", "above_valence_band_eV": 4.95, "below_conduction_band_eV": 1.06}], "formation_energy_with_fermi_level_at_valence_band_top_eV": {"+5": -14.61, "+4": -10.78, "+3": -7.35, "+2": -3.37, "+1": 0.57, "0": 5.35, "-1": 10.3}, "formation_energy_with_fermi_level_in_mid_gap_eV": 0.41, "growth_for_these_energies": {"favours_the_defect": "most", "chemical_potentials_from_elements_at_0_K_eV": {"Ta": 0.0}, "in_equilibrium_with": ["elemental Ta"]}, "opposite_growth": {"chemical_potentials_from_elements_at_0_K_eV": {"Ta": -8.67}, "in_equilibrium_with": ["O₂ gas at 1000 K and 1 bar", "solid Lu₃TaO₇ (structure by analogy)"], "adds_to_formation_energy_eV": 8.67}, "unpaired_electrons": {"+5": 0, "+3": 0, "+1": 0, "0": 1, "-1": 0}, "capture_of_a_carrier": {"charge_before": 3, "captures": "hole", "zero_phonon_line_eV": 3.43, "relaxation_energy_eV": 1.28, "mean_phonon_energy_meV": null, "huang_rhys_factor": null, "classical_barrier_to_nonradiative_capture_eV": null, "emission_peak_if_radiative_eV": 2.15, "emission_width_at_300_K_eV": 0.77}}, "ground_state": {"method": "r²SCAN", "program": "our DFT code", "energy_above_hull_meV_per_atom": 14, "magnetic_order": "none"}, "notes_on_the_results": {"notes": ["From another starting structure this defect rearranged the whole cell, so a lower form exists, its energies are upper limits, and its levels may be wrong.", "Aligned by the mean electrostatic potential, HSE06's valence-band top lies 0.73 eV below r²SCAN's, and its conduction-band bottom 0.43 eV above r²SCAN's, whose gap is 4.85 eV with the supercell's settings. These values leave out spin–orbit coupling, which narrows the ground state's gap by 0.05 eV. Unless it is said below, a deep level stays put while those edges move, so its depth changes by that edge's shift.", "The formation energies and levels are from single points in our DFT code with r²SCAN, at the same k-point, on the structures that VASP relaxed: the perfect cell's and the defect's at charges of +5, +4, +3, +2, +1, 0 and −1. The elements' energies are our DFT code's too, as the chemical potentials are. The structures, the spins, the orbitals that decide which states count and the relaxation that follows a capture are VASP's. So are r²SCAN's own gap and band edges above, and the energy by which the perfect crystal traps a carrier, which therefore compares only roughly with the energies here.", "The level (+5/+3) takes more than one electron at once (negative U), and there the charge +4 lies 0.20 eV higher. The level (+3/+1) takes more than one electron at once, but there the charge +2 lies 0.02 eV higher, so near that a negative U isn't shown.", "At a charge of +3, it has 6 O at 2.00 to 2.09 Å. At a charge of +1, it has 6 O at 2.03 to 2.22 Å. At a charge of +5, it has 6 O at 1.86 to 2.09 Å, and one Ta atom has moved 1.4 Å away from it. At a charge of 0, with one unpaired electron and 81% of the atoms' spin on three Ta, it has 6 O at 2.12 to 2.20 Å and 1 Ta at 2.54 Å. At a charge of −1, it has 6 O at 2.13 to 2.25 Å and 1 Ta at 2.53 Å.", "At a charge of +3 the defect can capture a hole from the valence-band top, which frees 3.43 eV. The atoms then move, and give 1.28 eV to phonons, so the emission peaks at 2.15 eV. Of that relaxation, 0.85 eV is the correction for the cell's size, mostly for the ions' polarisation beyond it. The motion and its forces are only those within the cell. By the forces that set off that motion, the phonons' mean energy is 74 meV, and so the Huang–Rhys factor is 17. That makes the band 0.72 eV wide at half its height in the cold, and 0.77 eV at 300 K. The two states' parabolas cross 0.90 eV up, which is the classical barrier to capture without light. Any error in HSE06's gap passes into these energies. This capture is at the level (+4/+3), 3.43 eV above the valence-band top and 2.58 eV below the conduction-band bottom. That isn't among the levels above, since the state at a charge of +4 misses being stable by 0.20 eV where it comes nearest. In that state, with one unpaired electron and 77% of the atoms' spin on two Ta, it has 6 O at 1.87 to 2.17 Å, and one Ta atom has moved 1.3 Å away from it. The atoms' path between the two charges isn't known, so the phonons' energy, the Huang–Rhys factor and the barrier can't be trusted. This isn't the light of a transition within Ta's own d or f shells, which wasn't calculated. The hole is taken from its band's edge, though by this method it first traps itself in this crystal, by 0.45 eV, which would lower the zero-phonon line by as much. In our tests in GaN, this method's emission peaks were 0.15 to 0.9 eV too low.", "At a charge of +5 and +4 at least one starting structure didn't settle, or rearranged the whole cell, and is left out. Where Ta has a partly filled d or f shell, its levels are less sure, since r²SCAN misplaces such a shell. At a charge of +5 the correction for the cell's size is 2.7 eV. It takes the charge as a point, and hasn't been tested here at so high a charge, so what rests on that state is less sure than usual.", "O₂ is taken as no richer than at 1000 K and 1 bar, and all else is at 0 K. With the Fermi level less than 2.92 eV above the valence-band top its energy is below zero, so it would form until it had pushed the Fermi level back.", "The size correction reaches 2.7 eV, so the energy at a charge of +5 and +4 is less sure. The charge 0 is stable by only 0.08 eV, which is within this method's error, so it may not be stable at all. Each charge's spin was chosen at a k-point that splits degenerate levels, and in PBEsol unless another came close there, so a higher one may be the true one. Only its likeliest places were calculated, so a lower one may have been missed. Only the nearest neighbours are listed, so longer bonds may be left out. In such a compound of Ta, HSE06's gap may be too wide as well as too narrow, and the levels' depths err with it. The edges' error also passes into the formation energies of charged states, and of those with a shallow or localised carrier.", "The remaining notes are on the crystal's structure and ground state.", "The crystal lies 14 meV per atom above another structure of this formula, one from the Materials Project in space group P2/c."]}, "run_times": {"this_property": ["Our DFT code, r²SCAN single point (12 atoms, 75 k-points): 9 s on 4 vCPUs (Intel Xeon).", "Our DFT code, HSE06 single point with band energies (12 atoms, 32 k-points, bands at 2 k-points): 15 s on 16 vCPUs (AMD EPYC).", "Our DFT code, r²SCAN single point with band energies (12 atoms, 128 k-points, bands at 4 k-points): 12 s on 4 vCPUs (Intel Xeon).", "Our DFT code, r²SCAN DFPT Γ-point phonons, permittivity and Born charges with their ground state (12 atoms, 75 k-points, further k-points of its own for the field's response): 17 s on 16 vCPUs (AMD EPYC).", "pydefect, finite-size charge corrections, 24 runs: 2 to 3 s each on 4 vCPUs, summing to 58 s.", "Our DFT code, r²SCAN single point, 8 runs (1 k-point): from 21 s (60 atoms) to 49 s (61 atoms, spin-polarised, charged cell) on 4 vCPUs (Intel Xeon), summing to 4.4 min.", "Its runs, timed or not, include those on the perfect crystal, and any on an element, but not those behind its hull of competing phases."]}}